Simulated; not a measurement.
{"formula": "Rh2TiSn", "space_group": "I4/mmm", "property": "relaxed structure and ground state", "method": {"name": "LDA", "program": "dft", "in_general": "The crystal is relaxed with density functional theory in a plane-wave PAW code, using LDA, the local density approximation, with spin. DFT starts from a learned potential's guess (PET-MAD or PET-OMat) where that lies near the starting structure, and from the starting structure too where the guess goes far. A few collinear magnetic orders are tried wherever a moment survives, and the relaxation keeps the starting symmetry unless such an order lowers it. All this is at 0 K, for perfectly ordered crystals, without zero-point energy, spin–orbit coupling, a Hubbard U or long-range dispersion forces.", "caveats": ["Its PAW files were made for PBE, and in tests two programs' LDA formation energies typically differed by 0.01 eV per atom, and by 0.02 in oxides."]}, "structure": {"cell": {"a": 4.048, "c": 7.268}, "sites": [["Rh", "4d", 0, 0.5, 0.25], ["Ti", "2a", 0, 0, 0], ["Sn", "2b", 0, 0, 0.5]], "relaxed_in": "LDA", "starting_structure": "a calculated one from the Open Quantum Materials Database", "before_relaxation": {"space_group": "I4/mmm", "cell": {"a": 4.146, "c": 7.364}, "sites": [["Rh", "4d", 0, 0.5, 0.25], ["Ti", "2a", 0, 0, 0], ["Sn", "2b", 0, 0, 0.5]]}}, "values": {"volume_Å3_per_atom": 14.89, "density_g_per_cm3": 10.38, "formation_energy_eV_per_atom": -0.759, "band_gap_eV": 0.0, "magnetic_order": "none"}, "notes_on_the_results": {"notes": ["Relaxed Rh₂TiSn: space group I4/mmm, 4 atoms in the primitive cell, 14.89 Å³ per atom, 10.38 g/cm³", "Neighbours: Rh has 4 Ti at 2.72 Å, 4 Sn at 2.72 Å and 4 Rh at 2.86 Å [cuboctahedron]. Ti has 8 Rh at 2.72 Å and 4 Sn at 2.86 Å [cuboctahedron]. Sn has 8 Rh at 2.72 Å and 4 Ti at 2.86 Å [cuboctahedron].", "Formation energy: −0.759 eV per atom, from fcc Rh (space group Fm-3m), ω-Ti (space group P6/mmm; LDA puts this form 24 meV per atom lower than hcp Ti) and white Sn (space group I4_1/amd; LDA puts this form 18 meV per atom lower than grey Sn).", "Magnetism: no moments. No lower state came from starting with parallel or opposed spins.", "Band gap (LDA): none, so it is a metal. The density of states at the Fermi level, averaged over about 0.1 eV, is 0.49 per eV per atom."]}, "run_times": {"this_calculation": ["The learned potential PET-MAD, first guess at the structure, which DFT may not use (4 atoms): 10 s on 4 vCPUs (Intel Xeon).", "LDA single point, 8 runs: from 5 s (4 atoms, 144 k-points, spin-polarised) to 15 s (8 atoms, 288 k-points, spin-polarised, light settings) on 4 vCPUs, summing to 64 s.", "LDA relaxation, 2 runs (4 atoms, 5 steps): 9 s (9×9×9 k-mesh) and 23 s (3,456 k-points) on 4 vCPUs (Intel Xeon).", "LDA single point with band energies (4 atoms, 800 k-points, bands at 301 k-points): 9 s on 4 vCPUs (Intel Xeon).", "Together these used 7.7 vCPU-minutes."]}}